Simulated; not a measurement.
{"material": "amorphous SiO₂/largely crystalline HfO₂ with an oxide layer of 50% Ge and 50% Ti", "family": "dipole layers between amorphous silica and largely crystalline hafnia", "design": {"dopant": "Ge", "codopant": "Ti", "share": 50}, "added_cations_1e14_per_cm2": {"Ge": 3.63, "Ti": 3.63}, "method": "Learned potentials made this structure. NEP89 quenched the two films, and PET-MAD relaxed them, and then, with every mass set to 25 u, melted the middle of the stack at 5000 K, held it at 3200 K for 4.5 ps, cooled it to 1400 K in 9 ps and then to 100 K, and relaxed it. r²SCAN at 500 eV (PAW, Γ point, dipole correction) then relaxed it for up to 12 steps, towards 0.12 eV/Å. Atoms tagged 0 stayed where the potentials put them, and those tagged 2 moved as one body. The undoped stacks' and crystalline oxides' values were calculated beforehand in the DFT code, with the same PAW files. A threshold shift is the vacuum step of a blank, which is the same stack with a layer of HfO₂, less this stack's.", "check_against_measurements": "This method missed its check: for six elements, differences between mean shifts were 0.32 V off, where 0.25 was allowed and predicting no change gives 0.44. That supports a large change's direction, and not its size. The other quantities are unchecked. No measured shift was compared for Ge. Measured with Ti alone, in other stacks: about +0.25 V for 1 nm of its oxide (Maeng et al., Applied Physics Letters 96, 082905, 2010).", "limits": "There is no silicon channel, gate metal or fixed charge, and the layer was put at the interface by hand. The potentials have no explicit long-range electrostatics. PET-MAD's energies favour large dipoles more than r²SCAN's do, so it probably exaggerates differences between layers. The slab's free faces can set its gap. The melt's height is fixed by an assumed volume for each oxide, which the added thickness mostly repeats.", "note": "This is one small glass. Its step scatters from glass to glass by 0.6 to 1.2 V, depending on the layer, so only the mean of many is a prediction. A state's shares are as the DFT code divides it among the atoms, and another division would give other shares.", "zero_of_the_shifts": "The blank only adds HfO₂ to HfO₂, which should shift nothing, yet its vacuum step lies 0.26 ± 0.05 V from that of the stack with no layer, for an unknown cause. So the zero of these shifts is unsure by about that much, and those from the blank were mostly more negative than the measured ones. This layer's mean shift is negative from the blank and positive from the stack with no layer, so the calculation doesn't show which way it moves a threshold.", "threshold_shift_of_all_cells_V": {"mean": -0.12, "standard_error": 0.07, "cells": 124, "mean_from_the_stack_with_no_layer": 0.134}, "r2SCAN": {"vacuum_step_hafnia_less_silica_eV": -1.977, "slab_gap_eV": 3.653, "highest_filled_state_shares": {"O": 0.94, "Si": 0.01, "Hf": 0.02, "Ti": 0.03, "Ge": 0.0}, "lowest_empty_state_shares": {"O": 0.22, "Si": 0.01, "Hf": 0.02, "Ti": 0.75, "Ge": 0.01}, "threshold_shift_V": 0.317, "largest_force_left_eV_per_angstrom": 0.064, "dopants": {"Ge": {"effective_coordination_number": 3.97, "oxygen_bond_angstrom": 1.753, "share_of_its_oxygens_on_Si": 0.07, "share_of_its_oxygens_on_Hf": 0.71}, "Ti": {"effective_coordination_number": 4.37, "oxygen_bond_angstrom": 1.873, "share_of_its_oxygens_on_Si": 0.33, "share_of_its_oxygens_on_Hf": 0.47}}, "Si_O_Si_bridges": 44, "oxygens_on_one_Si": 8, "O_O_bonds": 0}, "structure_from_the_learned_potentials": {"cell_angstrom": [10.5, 10.5, 29.0], "elements": "O O O O O O Si O O O O Si O Si O O O O O O Si Si O O O Si O O Si Si O O Si O O O Si Si O O O Si O Si O Si O O O O O Si Si Si O O Si Si O Si O Si O Si O O O Si O O O Si O Hf Hf O O Hf O Hf Hf O O Hf O O Hf O O O O O Hf Hf Hf O O O O O O Hf O Hf O O O Hf O Hf O Hf Hf Hf O O Hf O O O O O O Hf O O O O O O O O Hf O O O Hf Hf O O Hf Hf O O O O Ti O Ge O O O O O O O Ti O O Ge Ti Ge O O O Ge Ti O", "tags": "011100101001001010101011100101000010110010110100011001110010010011011101122211221122222221111111222122221222111221111121211112221121122121222111111111111111111111111111", "positions_angstrom": [[5.513, 0.102, 5.528], [9.634, 0.582, 9.776], [10.29, 6.365, 12.105], [6.165, 7.366, 10.479], [1.048, 9.253, 6.291], [4.401, 6.578, 8.416], [4.362, 3.299, 9.643], [0.268, 1.223, 5.487], [6.309, 1.566, 12.379], [9.171, 1.807, 7.473], [7.974, 6.078, 5.358], [7.636, 1.03, 13.146], [6.774, 4.021, 6.337], [9.333, 6.546, 8.1], [8.196, 10.494, 12.05], [2.059, 8.61, 8.605], [9.525, 8.663, 10.97], [5.366, 3.629, 8.418], [9.296, 6.469, 9.69], [2.837, 3.448, 8.978], [5.076, 7.73, 9.355], [8.251, 4.642, 6.137], [4.813, 4.369, 10.777], [5.154, 6.153, 12.558], [8.565, 2.338, 13.425], [6.03, 10.327, 8.542], [4.247, 4.987, 6.374], [6.303, 0.149, 10.086], [10.263, 1.562, 8.625], [2.415, 8.676, 10.158], [8.074, 7.434, 7.546], [4.642, 2.486, 6.119], [9.298, 1.867, 5.853], [9.106, 3.44, 5.415], [0.136, 0.382, 12.182], [2.879, 0.58, 6.027], [5.394, 0.814, 11.276], [1.319, 6.103, 11.706], [4.71, 0.629, 8.001], [7.489, 8.835, 5.432], [2.511, 0.898, 13.173], [4.408, 0.924, 6.411], [1.782, 7.394, 10.871], [1.651, 0.786, 11.81], [7.22, 0.104, 7.488], [4.874, 4.554, 12.385], [5.75, 8.758, 8.305], [9.016, 5.047, 7.526], [2.831, 7.26, 6.471], [1.735, 2.222, 11.105], [2.074, 10.123, 10.754], [1.318, 0.357, 6.407], [1.547, 7.996, 7.198], [1.554, 3.389, 10.015], [2.03, 6.016, 13.152], [1.455, 4.8, 10.774], [7.268, 7.373, 6.112], [4.265, 6.544, 6.794], [4.622, 10.192, 12.159], [5.257, 3.793, 6.806], [1.049, 0.831, 7.944], [6.361, 7.117, 12.077], [5.643, 7.14, 6.152], [7.098, 10.354, 5.876], [4.483, 1.884, 10.459], [3.998, 8.507, 10.244], [0.276, 7.023, 7.48], [9.521, 10.269, 11.184], [4.278, 0.179, 15.132], [0.212, 3.009, 9.2], [8.124, 0.929, 5.215], [9.196, 7.078, 11.179], [7.212, 5.08, 18.088], [0.431, 1.97, 23.355], [0.432, 7.225, 23.353], [5.684, 3.123, 23.776], [9.242, 4.759, 19.91], [5.744, 8.9, 18.284], [9.185, 8.375, 23.778], [9.182, 9.81, 22.249], [7.244, 8.768, 14.955], [9.003, 10.143, 20.043], [2.176, 8.372, 23.779], [7.431, 7.226, 23.358], [7.431, 0.721, 21.768], [3.931, 0.721, 21.766], [2.182, 4.559, 22.256], [5.682, 8.374, 23.785], [9.182, 5.932, 23.726], [5.997, 8.158, 16.366], [5.696, 2.101, 19.969], [3.862, 7.744, 17.878], [2.257, 9.116, 18.197], [8.986, 3.999, 17.836], [7.351, 0.93, 19.611], [1.905, 7.352, 19.321], [7.435, 3.447, 21.961], [3.932, 5.972, 21.771], [0.435, 5.964, 21.773], [9.363, 7.291, 20.147], [0.433, 3.438, 21.964], [3.931, 7.223, 23.357], [5.679, 0.683, 23.723], [2.18, 9.808, 22.248], [4.377, 5.181, 17.941], [0.431, 8.688, 21.955], [2.184, 5.93, 23.727], [5.683, 4.563, 22.252], [4.145, 10.276, 17.941], [4.038, 0.886, 19.673], [5.669, 4.863, 20.167], [5.681, 9.811, 22.254], [9.185, 4.561, 22.255], [4.515, 6.524, 16.27], [2.187, 4.906, 20.085], [3.908, 7.874, 14.832], [5.712, 3.567, 18.539], [5.643, 10.062, 20.108], [2.18, 3.12, 23.784], [7.047, 10.415, 17.975], [3.932, 3.446, 21.967], [1.326, 7.741, 16.092], [7.824, 2.635, 18.696], [3.811, 6.224, 19.56], [2.894, 5.538, 15.467], [9.18, 0.68, 23.722], [3.932, 8.694, 21.968], [0.431, 0.714, 21.77], [1.632, 0.303, 17.283], [2.261, 2.508, 15.888], [7.43, 5.973, 21.774], [8.942, 7.857, 15.555], [7.351, 6.248, 19.704], [9.182, 3.122, 23.781], [5.68, 5.932, 23.726], [2.436, 10.023, 19.954], [7.432, 1.977, 23.351], [0.483, 5.949, 19.705], [7.431, 8.694, 21.967], [2.18, 0.678, 23.72], [3.93, 1.973, 23.352], [4.115, 1.722, 16.379], [3.855, 2.405, 18.33], [7.894, 6.607, 12.006], [2.057, 8.827, 13.455], [10.397, 8.743, 17.936], [3.565, 9.974, 13.638], [8.511, 3.754, 15.784], [9.109, 8.688, 19.134], [6.097, 3.934, 13.28], [6.027, 5.47, 15.55], [10.136, 5.959, 17.641], [5.98, 2.62, 16.695], [10.155, 1.398, 15.499], [7.376, 0.184, 14.515], [7.679, 7.938, 18.455], [6.191, 3.791, 15.09], [5.595, 7.346, 19.694], [6.462, 8.229, 13.265], [10.208, 7.448, 16.652], [2.518, 4.016, 14.493], [9.645, 2.884, 14.687], [3.451, 3.982, 12.921], [4.346, 3.308, 15.109], [0.6, 3.782, 14.282], [0.882, 1.738, 16.696], [2.24, 7.361, 14.431], [0.145, 2.894, 17.777]]}, "structure_after_r2SCAN": {"cell_angstrom": [10.5, 10.5, 29.0], "elements": "O O O O O O Si O O O O Si O Si O O O O O O Si Si O O O Si O O Si Si O O Si O O O Si Si O O O Si O Si O Si O O O O O Si Si Si O O Si Si O Si O Si O Si O O O Si O O O Si O Hf Hf O O Hf O Hf Hf O O Hf O O Hf O O O O O Hf Hf Hf O O O O O O Hf O Hf O O O Hf O Hf O Hf Hf Hf O O Hf O O O O O O Hf O O O O O O O O Hf O O O Hf Hf O O Hf Hf O O O O Ti O Ge O O O O O O O Ti O O Ge Ti Ge O O O Ge Ti O", "tags": "011100101001001010101011100101000010110010110100011001110010010011011101122211221122222221111111222122221222111221111121211112221121122121222111111111111111111111111111", "positions_angstrom": [[5.513, 0.102, 5.528], [9.655, 0.572, 9.774], [10.286, 6.376, 12.108], [6.234, 7.402, 10.431], [1.048, 9.253, 6.291], [4.401, 6.578, 8.416], [4.358, 3.348, 9.635], [0.268, 1.223, 5.487], [6.412, 1.814, 12.232], [9.171, 1.807, 7.473], [7.974, 6.078, 5.358], [7.708, 1.316, 13.066], [6.774, 4.021, 6.337], [9.333, 6.546, 8.1], [8.265, 10.681, 12.074], [2.059, 8.61, 8.605], [9.392, 8.68, 11.041], [5.366, 3.629, 8.418], [9.309, 6.491, 9.693], [2.837, 3.448, 8.978], [5.087, 7.725, 9.35], [8.251, 4.642, 6.137], [4.825, 4.456, 10.732], [5.11, 6.31, 12.503], [8.664, 2.609, 13.318], [6.03, 10.327, 8.542], [4.247, 4.987, 6.374], [6.336, 0.2, 10.069], [10.263, 1.562, 8.625], [2.442, 8.733, 10.147], [8.074, 7.434, 7.546], [4.642, 2.486, 6.119], [9.298, 1.867, 5.853], [9.106, 3.44, 5.415], [0.227, 0.296, 12.152], [2.879, 0.58, 6.027], [5.475, 0.943, 11.241], [1.314, 6.18, 11.667], [4.71, 0.629, 8.001], [7.489, 8.835, 5.432], [2.56, 1.023, 13.122], [4.408, 0.924, 6.411], [1.687, 7.516, 10.865], [1.703, 0.822, 11.77], [7.22, 0.104, 7.488], [4.895, 4.696, 12.325], [5.75, 8.758, 8.305], [9.016, 5.047, 7.526], [2.831, 7.26, 6.471], [1.678, 2.289, 11.118], [2.2, 10.231, 10.668], [1.318, 0.357, 6.407], [1.547, 7.996, 7.198], [1.541, 3.432, 10.0], [2.094, 6.176, 13.098], [1.476, 4.875, 10.734], [7.268, 7.373, 6.112], [4.265, 6.544, 6.794], [4.77, 10.343, 12.197], [5.257, 3.793, 6.806], [1.049, 0.831, 7.944], [6.389, 7.195, 12.037], [5.643, 7.14, 6.152], [7.098, 10.354, 5.876], [4.479, 1.946, 10.455], [4.01, 8.456, 10.286], [0.276, 7.023, 7.48], [9.536, 10.286, 11.192], [4.344, 0.603, 15.073], [0.206, 3.026, 9.184], [8.124, 0.929, 5.215], [9.168, 7.072, 11.189], [7.353, 5.592, 17.944], [0.597, 2.514, 23.226], [0.598, 7.768, 23.225], [5.85, 3.667, 23.648], [9.38, 5.284, 19.787], [5.903, 9.403, 18.144], [9.352, 8.918, 23.649], [9.349, 10.353, 22.121], [7.35, 9.073, 14.779], [9.168, 10.658, 19.906], [2.343, 8.916, 23.651], [7.597, 7.77, 23.23], [7.597, 1.264, 21.64], [4.097, 1.264, 21.638], [2.348, 5.102, 22.128], [5.848, 8.918, 23.657], [9.348, 6.476, 23.598], [6.128, 8.585, 16.246], [5.847, 2.606, 19.839], [3.995, 8.241, 17.758], [2.41, 9.62, 18.103], [9.11, 4.497, 17.681], [7.507, 1.439, 19.479], [2.037, 7.866, 19.204], [7.601, 3.99, 21.833], [4.098, 6.515, 21.643], [0.601, 6.507, 21.645], [9.536, 7.816, 20.016], [0.599, 3.981, 21.836], [4.097, 7.766, 23.229], [5.845, 1.226, 23.595], [2.347, 10.351, 22.12], [4.526, 5.682, 17.837], [0.598, 9.231, 21.826], [2.35, 6.474, 23.599], [5.849, 5.107, 22.124], [4.298, 10.782, 17.83], [4.193, 1.396, 19.556], [5.842, 5.379, 20.04], [5.847, 10.355, 22.126], [9.352, 5.105, 22.127], [4.643, 6.966, 16.158], [2.352, 5.438, 19.972], [3.984, 8.314, 14.726], [5.853, 4.063, 18.419], [5.806, 10.575, 19.985], [2.346, 3.663, 23.656], [7.199, 10.917, 17.858], [4.098, 3.989, 21.839], [1.434, 8.171, 15.905], [7.962, 3.153, 18.577], [3.962, 6.753, 19.433], [3.023, 5.965, 15.386], [9.347, 1.224, 23.593], [4.099, 9.238, 21.84], [0.597, 1.257, 21.642], [1.782, 0.801, 17.199], [2.344, 2.948, 15.77], [7.597, 6.516, 21.645], [9.055, 8.256, 15.427], [7.523, 6.751, 19.565], [9.348, 3.666, 23.653], [5.846, 6.476, 23.598], [2.596, 10.53, 19.848], [7.598, 2.52, 23.222], [0.63, 6.451, 19.578], [7.597, 9.238, 21.839], [2.346, 1.221, 23.592], [4.097, 2.516, 23.224], [4.197, 2.166, 16.294], [3.971, 2.91, 18.229], [7.874, 6.553, 12.007], [2.168, 9.015, 13.23], [10.542, 9.233, 17.772], [3.691, 10.19, 13.654], [8.59, 4.154, 15.666], [9.272, 9.204, 18.993], [6.153, 4.139, 13.211], [6.14, 5.923, 15.387], [10.274, 6.437, 17.52], [6.095, 3.036, 16.61], [10.22, 1.79, 15.453], [7.39, 0.506, 14.446], [7.841, 8.448, 18.325], [6.268, 4.202, 15.025], [5.757, 7.857, 19.551], [6.56, 8.369, 13.155], [10.341, 7.913, 16.518], [2.556, 4.434, 14.406], [9.697, 3.241, 14.581], [3.48, 4.112, 12.872], [4.431, 3.807, 15.109], [0.638, 4.154, 14.191], [0.969, 2.2, 16.601], [2.332, 7.651, 14.29], [0.269, 3.389, 17.665]]}, "run_times": ["melt and quench of 2 cells with the learned potential PET-MAD, 64 runs (168 atoms): 2,103 to 5,665 s each on 4 vCPUs (AMD EPYC, Intel Xeon).", "r²SCAN relaxation, 126 runs (168 atoms): 106 to 608 s each on 16 vCPUs (AMD EPYC, Intel Xeon).", "HSE06 single point, 4 runs (168 atoms): 455 to 755 s each on 16 vCPUs (AMD EPYC)."]}